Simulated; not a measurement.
{"formula": "Na2SrPuF8", "space_group": "I-4m2", "property": "magnetic ground state among collinear orders", "method": {"name": "r²SCAN", "program": "dft", "known_error": "On compounds of Ce, Yb and the actinides in our tests, it told rightly whether a magnet has a net moment or is an antiferromagnet in 29 of 41, and gave moments to 30 of 43 that have no magnetic order."}, "notes": ["The moments are spins alone, and a site's is that within a sphere whose radius is about 0.4 of its atom's shortest bond.", "The values with spin–orbit coupling rest on a further run, with no atom moved and the spins started along c. All the others leave it out. A small change in an actinide's spin doesn't show that the coupling matters little.", "A partly filled 5f shell has several states in r²SCAN, and a calculation can end in one that is up to 0.1 eV per atom above the lowest, with another gap and another ranking of the magnetic orders.", "The moments on plutonium are the spins alone, without the orbital moment, which opposes the spin and is usually as large or larger. The real moments on plutonium, and their order, may be quite different, or they may vanish.", "r²SCAN puts the filled 5f levels of plutonium too high and the empty ones too low, so the real gap may be much wider than r²SCAN's, as it was by 1.5 to 2 eV in our tests of three dioxides."], "caution": "Some of these results are doubtful; see the notes after them.", "structure": {"cell": {"a": 5.524, "c": 11.214}, "sites": [["Na", "2a", 0, 0, 0], ["Na", "2c", 0, 0.5, 0.25], ["Sr", "2b", 0, 0, 0.5], ["Pu", "2d", 0, 0.5, 0.75], ["F", "16j", 0.2342, 0.2625, 0.868]], "relaxed_in": "r²SCAN", "starting_structure": "a calculated one from the Alexandria database"}, "values": {"magnetic_order": "ferromagnetic", "kind_of_order_is_decided_in_this_method": false, "net_moment_μB_per_formula_unit": 4.0, "magnetisation_T": 0.27, "site_moments_μB": {"Pu": 3.59}, "with_spin_orbit": {"sizes_of_spin_moments_μB": {"Pu": 3.44}, "net_spin_moment_μB_per_formula_unit": 3.85}, "without_it_on_the_same_k_points": {"sizes_of_spin_moments_μB": {"Pu": 3.59}, "net_spin_moment_μB_per_formula_unit": 4.0}, "list_of_orders_from_another_structure_or_filling": [{"order": "spins opposed in all of the Pu–Pu pairs at 5.52 Å and half at 6.83 Å", "energy_meV_per_magnetic_atom": -40}, {"order": "spins opposed in none of the Pu–Pu pairs at 5.52 Å and all at 6.83 Å", "energy_meV_per_magnetic_atom": -0.3}, {"order": "parallel spins", "energy_meV_per_magnetic_atom": 0}, {"order": "spins opposed in half of the Pu–Pu pairs at 5.52 Å and half at 6.83 Å", "energy_meV_per_magnetic_atom": 0.1}]}, "ground_state": {"method": "r²SCAN", "program": "dft", "energy_above_hull_meV_per_atom": 1}, "notes_on_the_results": {"notes": ["By their coarse meshes of k-points, the list's energies can be several meV off.", "The magnetic order is undecided, since the lowest states are too close to rank with confidence. One of them has opposed spins and no net moment, and the values are for another.", "This is the lowest state found from four collinear starts. The list's distances and energies, per Pu, are from rougher runs with fewer k-points, on the structure to which parallel spins first relaxed. With the two compared states relaxed and with the full k-points, the best other state lies within 0.1 meV per Pu of it.", "Parallel spins gain 48 meV per Pu by a distortion that changes the crystal's symmetry, to which an opposed order led, and the comparison allows for that. Much of that gain may come from another filling of the f orbitals, and not from the atoms' moves.", "A distortion to a lower symmetry shifts atoms by up to 0.03 Å, which is averaged out in the structure that is given.", "The list is from before parallel spins gained 48 meV per Pu, so its differences hold much of that gain, and aren't couplings of the spins."]}}